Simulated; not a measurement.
{"film": "amorphous In–Ga–Zn oxide (In:Ga:Zn = 1:3:2)", "defect": "none", "method": "Plane-wave PAW DFT in VASP 6.6.1, with the potentials In_d, Ga_d_GW, Zn, O and H, at 450 eV, in a periodic amorphous cell of about 72 metal atoms, made self-consistent at the one k-point (¼, ¼, ¼). Each run begins with a rough one in PBEsol, which in a charged cell gives a BRMIX warning, as it starts from neutral atoms. Every run is a single point at a structure that r²SCAN relaxed in our DFT code, in a cell that a learned potential had quenched. r²SCAN and LAK are meta-GGAs, and HSE06 is a screened hybrid. A shift is a core electron's binding energy, as XPS sees it, less its element's mean in the perfect cell. An initial-state shift has no hole, and is that of the depth of r²SCAN's 1s level, for the metals too. A shift with the hole comes from the cost in total energy of taking an electron from one atom's O 1s, In 3d, Ga 2p or Zn 2p shell and out of the cell, while the valence electrons relax, without spin, and the atoms and the other core electrons are held. That cost less the 1s level's depth is set against its mean over eight O, or two atoms of that metal, drawn at random from the perfect cell, and the difference is added to the initial-state shift. So a cell's drawn atoms of one element have the same mean shift in every method, and the methods' agreement on the metals is partly by construction. The crystals were relaxed in r²SCAN in VASP, and then run likewise. In, Ga and Zn count as bonded to O within 2.65, 2.35 and 2.5 Å, and to H within 2.45, 2.2 and 2.25, and H to O within 1.3.", "film's_making": "The film is modelled by 8 cubic, periodic and stoichiometric cells of 168 atoms, with no surface and no hydrogen of their own. A learned potential cooled each from a melt, at 10 K/ps from 1,900 to 700 K, at no pressure. r²SCAN relaxed the cells to zero pressure, though a cube keeps a shear stress of about 1 GPa, and aged them: it put a vacancy (neutral, and +2) or a proton at each O, or a hydride beside each metal atom, relaxed, undid that and relaxed again, and kept any form that was over 0.04 eV lower with no O–O or metal–metal bond. A wider search can still find lower ones. A sputtered or ALD film isn't made so, and its structure may differ.", "known_errors": "An initial-state shift can have the wrong sign beside a defect: in our first 450 or so defects, r²SCAN's hole added 0.4 to 1.0 eV at a hydroxyl, and took 0.3 to 1.0 eV from a metal with trapped electrons, 0.2 ± 0.1 from a hydride's metal and 0.1 ± 0.2 from an O beside a vacancy. Beside a charged defect that was alone, with no free carriers, the shifts would be roughly 0.2 eV higher for each positive charge and lower for each negative one, which can be 100% of them, and that isn't added. The few drawn atoms leave the zero of the shifts with a hole unsure by about 0.04 eV, or 8% of a shift of 0.5 eV. In five defects' cells, a cutoff of 600 eV or four k-points moved r²SCAN's shifts by at most 0.01 eV, or 2% of their mean size. Between gases, such shifts were within about 5% of those of PySCF with all electrons, though each metal had only two or three gases. No larger cell was tried, and no second code has repeated a film.", "lab_check": "Against hydroxyls' measured O 1s shifts in eight crystalline hydroxides and oxyhydroxides, r²SCAN's were 14% (0.16 eV) off on average, mostly too small, which passes our bar of 25%. LAK's and HSE06's were 12% off. In amorphous InGaZnO₄, ZnGa₂O₄ and ZnAl₂O₄, seven separations of O 1s from a metal's line, less the same in that metal's own oxide, were 92% (0.23 eV) off in r²SCAN, which misses that bar, though the sources themselves scatter by 0.1 to 0.3 eV. The shifts of metal–metal bonds in GaSe and InSe had the right sign and were 33% too small, but are too few for a test. No shift at a vacancy or a hydride was checked.", "series": "XPS shifts: perfect cells of amorphous In–Ga–Zn oxide (In:Ga:Zn = 1:3:2)", "cell": {"name": "cell 2", "atoms": "In12 Ga36 Zn24 O96", "side_Å": 12.81, "film's_density_g/cm³": 5.48}, "atoms": [{"line": "In 3d of atom 6", "neighbours": "O at 2.12, 2.12, 2.14, 2.15, 2.17 and 2.36 Å; nearest metal Zn at 3.13 Å", "initial-state_shift_in_r²SCAN_eV": -0.45, "shift_with_the_hole_eV": {"r²SCAN": -0.42, "LAK": -0.42, "HSE06": -0.42}}, {"line": "In 3d of atom 10", "neighbours": "O at 2.05, 2.11, 2.19, 2.21, 2.27 and 2.39 Å; nearest metal Ga at 2.99 Å", "initial-state_shift_in_r²SCAN_eV": -0.31, "shift_with_the_hole_eV": {"r²SCAN": -0.34, "LAK": -0.34, "HSE06": -0.33}}, {"line": "Ga 2p of atom 12", "neighbours": "O at 1.79, 1.84, 1.86 and 1.87 Å; nearest metal Ga at 2.90 Å", "initial-state_shift_in_r²SCAN_eV": 0.31, "shift_with_the_hole_eV": {"r²SCAN": 0.33, "LAK": 0.33, "HSE06": 0.34}}, {"line": "Ga 2p of atom 28", "neighbours": "O at 1.85, 1.85, 1.87 and 2.00 Å; nearest metal Ga at 2.91 Å", "initial-state_shift_in_r²SCAN_eV": -0.12, "shift_with_the_hole_eV": {"r²SCAN": -0.14, "LAK": -0.14, "HSE06": -0.15}}, {"line": "Zn 2p of atom 56", "neighbours": "O at 1.95, 1.95, 2.17, 2.17 and 2.21 Å; nearest metal Ga at 2.94 Å", "initial-state_shift_in_r²SCAN_eV": 0.14, "shift_with_the_hole_eV": {"r²SCAN": 0.12, "LAK": 0.11, "HSE06": 0.14}}, {"line": "Zn 2p of atom 58", "neighbours": "O at 2.02, 2.07, 2.08, 2.13, 2.19 and 2.33 Å; nearest metal Ga at 2.87 Å", "initial-state_shift_in_r²SCAN_eV": -0.47, "shift_with_the_hole_eV": {"r²SCAN": -0.44, "LAK": -0.43, "HSE06": -0.47}}, {"line": "O 1s of atom 76", "neighbours_(and_how_many_O_each_metal_has)": "Ga at 1.84 Å (4 O), Ga at 1.85 Å (4 O), Zn at 1.97 Å (4 O)", "initial-state_shift_in_r²SCAN_eV": 0.41, "shift_with_the_hole_eV": {"r²SCAN": 0.58, "LAK": 0.6, "HSE06": 0.59}}, {"line": "O 1s of atom 77", "neighbours_(and_how_many_O_each_metal_has)": "Ga at 1.85 Å (4 O), Ga at 1.93 Å (4 O), Ga at 2.05 Å (5 O)", "initial-state_shift_in_r²SCAN_eV": 0.43, "shift_with_the_hole_eV": {"r²SCAN": 0.42, "LAK": 0.46, "HSE06": 0.45}}, {"line": "O 1s of atom 108", "neighbours_(and_how_many_O_each_metal_has)": "Ga at 1.82 Å (4 O), Ga at 1.83 Å (4 O), Zn at 2.11 Å (4 O)", "initial-state_shift_in_r²SCAN_eV": -0.15, "shift_with_the_hole_eV": {"r²SCAN": -0.02, "LAK": -0.01, "HSE06": -0.02}}, {"line": "O 1s of atom 119", "neighbours_(and_how_many_O_each_metal_has)": "Ga at 1.87 Å (4 O), Ga at 1.88 Å (4 O), Ga at 2.04 Å (5 O)", "initial-state_shift_in_r²SCAN_eV": 0.54, "shift_with_the_hole_eV": {"r²SCAN": 0.56, "LAK": 0.57, "HSE06": 0.57}}, {"line": "O 1s of atom 121", "neighbours_(and_how_many_O_each_metal_has)": "Ga at 1.81 Å (4 O), Zn at 1.96 Å (4 O), In at 2.11 Å (5 O)", "initial-state_shift_in_r²SCAN_eV": -0.84, "shift_with_the_hole_eV": {"r²SCAN": -0.82, "LAK": -0.85, "HSE06": -0.85}}, {"line": "O 1s of atom 129", "neighbours_(and_how_many_O_each_metal_has)": "Ga at 1.86 Å (4 O), Zn at 2.09 Å (4 O), In at 2.13 Å (5 O), In at 2.39 Å (6 O)", "initial-state_shift_in_r²SCAN_eV": -0.11, "shift_with_the_hole_eV": {"r²SCAN": -0.24, "LAK": -0.25, "HSE06": -0.24}}, {"line": "O 1s of atom 153", "neighbours_(and_how_many_O_each_metal_has)": "Zn at 1.95 Å (4 O), Zn at 2.04 Å (4 O), In at 2.10 Å (5 O), In at 2.14 Å (6 O)", "initial-state_shift_in_r²SCAN_eV": -0.26, "shift_with_the_hole_eV": {"r²SCAN": -0.41, "LAK": -0.44, "HSE06": -0.42}}, {"line": "O 1s of atom 164", "neighbours_(and_how_many_O_each_metal_has)": "Ga at 1.87 Å (4 O), Zn at 1.95 Å (4 O), In at 2.15 Å (6 O), In at 2.24 Å (6 O)", "initial-state_shift_in_r²SCAN_eV": 0.28, "shift_with_the_hole_eV": {"r²SCAN": 0.21, "LAK": 0.2, "HSE06": 0.22}}], "initial-state_shifts_of_all_its_atoms_in_r²SCAN_eV": {"In": {"atoms": 12, "standard_deviation": 0.26, "least": -0.45, "most": 0.34, "mean_by_neighbours,_where_three_or_more_have_them": {"the 6 with 5 O": 0.08, "the 6 with 6 O": -0.08}}, "Ga": {"atoms": 36, "standard_deviation": 0.2, "least": -0.45, "most": 0.4, "mean_by_neighbours,_where_three_or_more_have_them": {"the 31 with 4 O": 0.0, "the 5 with 5 O": 0.0}}, "Zn": {"atoms": 24, "standard_deviation": 0.3, "least": -0.52, "most": 0.54, "mean_by_neighbours,_where_three_or_more_have_them": {"the 19 with 4 O": 0.06, "the 4 with 5 O": -0.17}}, "O": {"atoms": 96, "standard_deviation": 0.38, "least": -0.84, "most": 1.16, "mean_by_neighbours,_where_three_or_more_have_them": {"the 27 with Ga2Zn": 0.04, "the 4 with Ga2Zn2": 0.47, "the 5 with Ga3": 0.5, "the 6 with GaZn2": -0.38, "the 5 with In2Ga": -0.37, "the 3 with In2GaZn": 0.21, "the 10 with InGa2": 0.06, "the 5 with InGa2Zn": 0.24, "the 12 with InGaZn": -0.24, "the 7 with InGaZn2": 0.08}}}, "mean_binding_energy_of_O_1s_less_a_metal_line's,_less_the_same_in_its_crystalline_oxide_eV": {"In 3d, against In₂O₃": {"r²SCAN": 0.26, "LAK": 0.27, "HSE06": 0.27}, "Ga 2p, against β-Ga₂O₃": {"r²SCAN": -0.17, "LAK": -0.17, "HSE06": -0.18}, "Zn 2p, against ZnO": {"r²SCAN": -0.31, "LAK": -0.32, "HSE06": -0.25}}, "mean_seconds_for_one_hole_on_16_vCPUs,_with_the_last_two_starting_from_r²SCAN's_orbitals": {"the start in PBEsol": 283, "r²SCAN": 478, "LAK": 436, "HSE06": 2745}, "run_times": ["r²SCAN ground state, with core levels and field gradients, in VASP (168 atoms): 660 s on 16 vCPUs (AMD EPYC).", "single points with a core hole in r²SCAN, then LAK, then HSE06, in VASP, 14 runs (168 atoms): 2,830 to 5,143 s each on 16 vCPUs (AMD EPYC, Intel Xeon).", "LAK ground state, with core levels and field gradients, in VASP (168 atoms): 594 s on 16 vCPUs (Intel Xeon).", "HSE06 ground state, with core levels and field gradients, in VASP (168 atoms): 2,508 s on 16 vCPUs (AMD EPYC)."]}